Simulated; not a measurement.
{"fragment": "CH2CN", "formula": "C2H2N", "face": "η₂-CuAl(001)", "about": "Part of a network of reactions for the thermal atomic layer deposition of CuAl on itself. The slab was cut from the crystal at rev-vdW-DF2's lattice (a = 12.064, b = 4.085, c = 6.914 Å), and is 11.3 Å thick, with its lowest 70% of atoms held and Al and Cu outermost. That cell is monoclinic, with β = 124.9°. In rev-vdW-DF2 it had the lowest surface energy of 43 endings of 6 low-index faces that aren't polar, each in its smallest cell, at chemical potentials midway between those of the film's equilibria with its two neighbouring solids. In rev-vdW-DF2's tests of this slab with Cl, CO and an adatom, a finer k-mesh than the energies' moved an energy of adsorption by up to 0.02 eV (1.6%), a wider cell (where the site was the same) by 0.01 eV (1.1%), and more held layers by 0.05 eV (3.6%), where the percentages are of those energies' mean size. The film is taken to be this form of the crystal, though it may grow in another, or be amorphous.", "method": "Plane-wave PAW DFT. rev-vdW-DF2 made the structures and vibrations, from starts that learned potentials proposed, and r²SCAN+rVV10, optB88-vdW and RPBE are single points on those structures. optB88-vdW is close kin to rev-vdW-DF2, so their agreement shows little, and RPBE has no dispersion, so it binds large fragments too weakly. A star marks what is adsorbed. Each fragment is alone in its cell on a clean face, where a film that grows is crowded and rough. Energies are electronic, with no zero-point energy unless they say so. The slab is Al60Cu55, with its lowest 80 atoms held, in a cell of 1.23 nm² by 27.5 Å, with a dipole correction. Its k-mesh is 2×2 shifted for structures and 3×3 shifted for energies, which are extrapolated from a Gaussian smearing of 0.2 eV. Each energy had a search for lower electronic states. rev-vdW-DF2's also tested for a magnet, and the other methods have spin only where it found one. Free molecules and solids were relaxed in rev-vdW-DF2 too, in cells and meshes of their own, and each method has one cutoff for them and the slab. Atoms count as bonded within 1.22 times the sum of their covalent radii plus 0.1 Å, and hollows of different stacking aren't told apart. Wavenumbers are with the slab held still, so by the reduced mass the stretch of a bond to one of its atoms is too low, by up to about half where that atom is much the lighter.", "search": "The learned potential PET-MAD relaxed 112 starts, which were made by docking it at random sites. It then tried 64 changes to the lowest. Another learned potential relaxed 144 more starts. DFT relaxed 3 of the proposed structures.", "known_errors": ["Against 9 binding energies of H, O and small molecules on Ru, Rh and Ir, derived from measurements, the mean absolute error was 0.33 eV (29% of the mean size) in rev-vdW-DF2, 0.49 (43%) in r²SCAN+rVV10, 0.33 (29%) in optB88-vdW and 0.29 (25%) in RPBE. In rev-vdW-DF2, all of them were too strong. RPBE's error is mostly that of NH₃ and two alkanes, which it binds too weakly or not at all. In rev-vdW-DF2, 7 differences between them of over 0.2 eV (0.61 on average) were 25% off, and 100% had the right sign. So rev-vdW-DF2 missed our pass mark (0.2 eV and 25%, with differences under 50% off and 85% right in sign). Trends between faces are barely tested. No measured case had a halogen, a precursor or a large ligand, or was on Mo or a compound.", "A random 75 early fragments were searched again, about three times as hard and from another seed. In rev-vdW-DF2 that found a state over 0.1 eV lower (3% of a mean formation energy) in 6 of them, by at most 0.8 eV. The larger ones among them had had about 50 to 65 starts on PET-MAD, where later ones have 112."], "formation_energy_eV": {"reaction": "2 CH4(g) + NH3(g) → CH2CN* + 4.5 H2(g)", "rev-vdW-DF2": 2.09, "r²SCAN+rVV10": 2.41, "optB88-vdW": 1.89, "RPBE": 2.81, "range": "0.92 eV, 40% of their mean size (0.52 eV without RPBE)", "signs": "agree"}, "in_rev-vdW-DF2": {"bonded": "C to 1 Al; N to 1 Al", "bonds_to_the_slab_Å": {"C1–Al(s)": [2.16], "N5–Al(s)": [1.96]}, "own_bonds_Å": {"C1–H2": 1.1, "C1–H3": 1.1, "C1–C4": 1.39, "C4–N5": 1.18}, "bader_charge_e": -0.89, "bader_charges_e": {"C1": -0.36, "H2": 0.07, "H3": 0.07, "C4": 0.82, "N5": -1.49}, "work_function_eV": {"clean": 4.09, "with_it": 3.91}, "largest_move_of_a_slab_atom_Å": 0.38, "poses_and_their_eV_above_it_on_the_structures_mesh": [["C to 1 Al; N to 1 Al", 0.0], ["C to 1 Al; N to 1 Al", 0.25], ["C to 1 Al (×2); N to 1 Al and 1 Cu", 0.41]], "structure_Å": "C1 0.00 0.00 2.26; H2 -1.01 0.22 2.63; H3 0.76 0.62 2.74; C4 0.29 -1.36 2.24; N5 0.51 -2.49 2.00; Al(s) 0.14 0.52 0.16; Al(s) 0.36 -3.23 0.19"}, "run_times": ["a search for a fragment's poses with the learned potential PET-MAD (120 atoms): 749 s on 16 vCPUs (Intel Xeon).", "relaxations with a learned potential, and not DFT (120 atoms): 22 s on one shared H100.", "rev-vdW-DF2 relaxation of a slab, 4 runs (115 to 120 atoms): 82 to 315 s each on 16 vCPUs (AMD EPYC, Intel Xeon).", "rev-vdW-DF2 single point on a slab, with a search for lower electronic states, 3 runs (115 to 120 atoms): 61 to 809 s each on 16 vCPUs (Intel Xeon).", "r²SCAN+rVV10 single point on a slab, with a search for lower electronic states, 2 runs (115 to 120 atoms): 171 to 355 s each on 16 vCPUs (AMD EPYC).", "optB88-vdW single point on a slab, with a search for lower electronic states, 2 runs (115 to 120 atoms): 105 to 266 s each on 16 vCPUs (AMD EPYC, Intel Xeon).", "RPBE single point on a slab, with a search for lower electronic states, 2 runs (115 to 120 atoms): 43 to 56 s each on 16 vCPUs (AMD EPYC).", "rev-vdW-DF2 force constants of an adsorbate by finite differences in the DFT code (120 atoms): 1,188 s on 16 vCPUs (Intel Xeon)."]}